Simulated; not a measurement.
{"formula": "RbPuVCl6", "space_group": "P-31c", "property": "magnetic ground state among collinear orders", "method": {"name": "r²SCAN+U (U = 1 eV on Pu and 1 eV on V)", "program": "dft", "known_error": "On oxides and halides with a U in our tests, it told rightly whether a magnet has a net moment or is an antiferromagnet in 158 of 184, missed measured ordered moments by 0.3 μB on average, and gave an order to 10 of 11 that really have none."}, "notes": ["The moments are spins alone, and a site's is that within a sphere whose radius is about 0.4 of its atom's shortest bond.", "The values with spin–orbit coupling rest on a further run, with no atom moved and the spins started along c. All the others leave it out. A small change in an actinide's spin doesn't show that the coupling matters little.", "The moments on plutonium are the spins alone, without the orbital moment, which opposes the spin and is usually as large or larger. The real moments on plutonium, and their order, may be quite different, or they may vanish. With five 5f electrons plutonium's real moment is about 1 μB at most, and with six it is zero, so a larger spin here doesn't mean a larger real moment.", "In our tests on five chlorides and bromides, the gap in r²SCAN with a U was up to 1.5 eV too narrow."], "caution": "Some of these results are doubtful; see the notes after them.", "structure": {"cell": {"a": 6.819, "c": 14.535}, "sites": [["Rb", "2b", 0, 0, 0], ["Pu", "2c", "1/3", "2/3", 0.25], ["V", "2d", "2/3", "1/3", 0.25], ["Cl", "12i", 0.0253, 0.377, 0.6488]], "relaxed_in": "r²SCAN+U (U = 1 eV on Pu and 1 eV on V)", "starting_structure": "a calculated one from the Alexandria database"}, "values": {"magnetic_order": "antiferromagnetic", "kind_of_order_is_decided_in_this_method": true, "net_moment_μB_per_formula_unit": 0.0, "site_moments_μB": {"Pu": [4.72, -4.72], "V": [2.51, -2.51]}, "with_spin_orbit": {"sizes_of_spin_moments_μB": {"Pu": 4.56, "V": 2.51}}, "without_it_on_the_same_k_points": {"sizes_of_spin_moments_μB": {"Pu": 4.72, "V": 2.51}}, "list_of_orders": [{"order": "the ground state's order (spins opposed in none of the Pu–V pairs at 3.92 Å, all at 3.94 Å and none at 7.27 Å)", "energy_meV_per_magnetic_atom": -1.8}, {"order": "spins opposed in none of the Pu–V pairs at 3.92 Å, all at 3.94 Å and all at 7.27 Å", "energy_meV_per_magnetic_atom": -1.8}, {"order": "spins opposed in none of the Pu–V pairs at 3.92 Å, all at 3.94 Å and half at 7.27 Å", "energy_meV_per_magnetic_atom": -1.7}, {"order": "spins opposed in none of the Pu–V pairs at 3.92 Å, half at 3.94 Å and none at 7.27 Å", "energy_meV_per_magnetic_atom": -1.2}, {"order": "parallel spins", "energy_meV_per_magnetic_atom": 0}, {"order": "spins opposed in all of the Pu–V pairs at 3.92 Å, all at 3.94 Å and half at 7.27 Å", "energy_meV_per_magnetic_atom": 0.2}, {"order": "Pu opposed to V (spins opposed in all of the Pu–V pairs at 3.92 Å, all at 3.94 Å and all at 7.27 Å)", "energy_meV_per_magnetic_atom": 0.3}]}, "ground_state": {"method": "r²SCAN+U", "program": "dft", "energy_above_hull_meV_per_atom": 30}, "notes_on_the_results": {"notes": ["By their coarse meshes of k-points, the list's energies can be several meV off.", "Spins are opposed in 2/3 of the Pu–V pairs at 3.94 Å. The spins form alternating (110) layers, 3.4 Å apart.", "This is the lowest state found from 19 collinear starts. The list's distances and energies, per Pu or V atom, are from rougher runs with fewer k-points, on the structure relaxed from parallel spins. With the full k-points, and relaxed only where that promised a gain, this state lies 1.8 meV per Pu or V atom below parallel spins. Relaxing this order promised next to no gain, so its structure is the one to which the parallel start relaxed. The list leaves out further states, from −1.1 up.", "An order of the f orbitals shifts atoms by up to 0.03 Å, which is averaged out in the structure that is given. Before that averaging, Pu has 6 Cl (4 at 2.73 and 2 at 2.76 Å).", "The electrons with a U may settle in several states, and this is the lowest that a search found in this cell. The orbitals with a U have less symmetry than the starting structure, and the atoms were free to follow. A run that starts from free atoms' orbitals, with high parallel spins, ends instead in another insulating state. That lies 14 meV per atom above the lowest state that a search of the orbitals finds, with both on a starting guess that a learned potential had relaxed and DFT hadn't.", "The ground state's band edges weren't searched for again with spin–orbit coupling, so its gap with that may be too wide."]}}